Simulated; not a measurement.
{"formula": "BaB2Se4", "space_group": "Cccm", "property": "orbital make-up of the electronic states", "method": {"name": "r²SCAN+rVV10, with Löwdin's projections of the states", "program": "our DFT code", "known_error": "In our tests on 61 crystals, our DFT code and VASP agreed within 0.05 eV on a centre and 1 point on a share nine times in ten, but another choice of orbitals often changes a share by 10 to 60% of itself, and typically moves a centre by 0.1 eV, or by 0.3 for an early metal's d and 0.7 for a metal's p."}, "notes": ["Our DFT code projects the states on free atoms' orbitals, made orthogonal by Löwdin's method, and our own script averages over energy, so counts and shares are approximate.", "A shell's centre is the mean energy of the middle 80% of its filled states, over all its element's atoms, and its marks are the means around their 10% and 90% points. Its count includes its share of the bonds, so a formally empty shell has one too.", "Energies are from the valence-band top, and states are counted down to −17 eV. A shell may have gaps between its marks, so its centre is a mean and needn't be a level. Weight in a distant band can pull a mark far out, and the centre too.", "The shares of the highest filled and the lowest empty state are means over any states that are degenerate with them. Those within 0.3 eV can differ, since a flatter band nearby can outweigh that state.", "The rest of the states lies in shells that aren't named, such as most elements' outer s, or in no orbital, as between the atoms. Most metals' empty p shells aren't projected on, so their neighbours' counts and shares take in part of that weight.", "The empty d shell of Ba is projected on for the shares, and not for the counts.", "The d shell of Ba is wide enough to take in part of the neighbours' states, so its weight in the filled states can be too high.", "These states are calculated without spin–orbit coupling, which would split Ba 5p and Se 4p.", "The remaining notes are on the crystal's structure and ground state.", "The crystal lies 16 meV per atom above another structure of this formula, one built by analogy with a form of BaB₂S₄, in space group Cc.", "The gap in r²SCAN+rVV10 is typically 20 to 30% too narrow, by our tests."], "structure": {"cell": {"a": 5.542, "b": 11.079, "c": 11.089}, "sites": [["Ba", "4a", 0, 0, 0.25], ["B", "8l", 0.0002, 0.2517, 0], ["Se", "8k", 0.25, 0.25, 0.1393], ["Se", "8l", 0.2495, 0.8894, 0]], "relaxed_in": "r²SCAN+rVV10", "starting_structure": "a calculated one, made by putting other elements into a structure from the Materials Project or the Crystallography Open Database and relaxing it with the learned potential PET-OMat"}, "values": {"filled_shells": {"Ba 5p": {"electrons_per_atom": 6.0, "centre_eV": -12.54, "lower_mark_eV": -13.2, "upper_mark_eV": -11.9}, "B 2p": {"electrons_per_atom": 2.3, "centre_eV": null, "lower_mark_eV": null, "upper_mark_eV": -1.7}, "Se 4p": {"electrons_per_atom": 4.5, "centre_eV": -2.49, "lower_mark_eV": -6.0, "upper_mark_eV": -0.6}}, "shares_within_0.3_eV_of_the_valence_band_top_percent": {"Se 4p": 92, "B 2p": 3, "Ba 5d": 2, "the rest": 2}, "shares_within_0.3_eV_of_the_conduction_band_bottom_percent": {"Ba 5d": 45, "Se 4p": 18, "B 2p": 2, "the rest": 34}, "shares_of_the_highest_filled_state_percent": {"Se 4p": 94, "B 2p": 3, "Ba 5d": 1, "the rest": 2}, "shares_of_the_lowest_empty_state_percent": {"Ba 5d": 47, "Se 4p": 18, "the rest": 35}}, "ground_state": {"method": "r²SCAN+rVV10", "program": "our DFT code", "energy_above_hull_meV_per_atom": 16, "magnetic_order": "none"}, "notes_on_the_results": {"notes": ["Part of B 2p lies far down, among the s bands, which pull its lower mark down to −13.3 eV, and can pull its centre too, which comes out at −5.64 eV, so neither is given as a value.", "The highest energy at which Ba 5p holds most of the states is −11.72 eV, and the next band begins 4.00 eV above that."]}, "run_times": {"this_property": ["Our DFT code, r²SCAN+rVV10 single point with density of states, 2 runs (14 atoms, 75 k-points, 605-point k-mesh for the density of states): 29 to 31 s each on 16 vCPUs (AMD EPYC).", "Of these, the runs added for the analysis of the shells (methods run: r²SCAN+rVV10) used 8.3 vCPU-minutes.", "Of these, the runs added for the analysis of the band edges (methods run: r²SCAN+rVV10) used 7.7 vCPU-minutes.", "A calculation may also rest on runs that weren't added for it."]}}